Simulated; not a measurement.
{"stack": "Al₀.₂₅Ga₀.₇₅N on GaN(0001)", "model": "The clean cell has 320 atoms and is 12.7 × 11.0 Å in the plane. It repeats 13 Å of GaN and 13 Å of Al₀.₂₅Ga₀.₇₅N, with no vacuum. The cell is a coherent (0001) superlattice of 13 Å of GaN and 13 Å of Al₀.₂₅Ga₀.₇₅N, with GaN's r²SCAN lattice constant in the plane (a = 3.184 Å). The Al₀.₂₅Ga₀.₇₅N is stretched by 0.7%. An alloy is ordered, so that each site's four neighbours have their sublattice's mean composition, and its band edges differ somewhat from a random one's. The stack has no carriers to screen its interfaces' polarisation charges, so each layer has a field, and there is no electron gas. It was built from the ideal lattices, and r²SCAN relaxed its atoms and its period.", "method": "Plane-wave PAW DFT, with waves that fade out about a cutoff of 510 eV and end at 561, the one k-point (¼, ¼, ¼) and 0.01 eV of Gaussian smearing. The meta-GGA r²SCAN and the screened hybrid HSE06 each relaxed all the atoms, at a fixed lattice. A layer's band edges are calculated apart, in the same functional on a k-mesh, and lined up by the potential at its inner atoms. They are the bulk material's, and lack a thin layer's confinement, though a monolayer's are those of the lone sheet. A crystal's have r²SCAN's shift from spin–orbit coupling, which nothing else has, and a glass's lie in the tails of its bands. The edges of GaN are its own crystal's, with the stack's lattice, over the whole zone and with r²SCAN's shift from spin–orbit coupling. The edges of Al₀.₂₅Ga₀.₇₅N are its own crystal's, with the stack's lattice, over the whole zone and with r²SCAN's shift from spin–orbit coupling.", "known_errors": "Against 7 measured valence offsets of heterojunctions, HSE06 was 0.12 eV off on average (23% of their size). That missed our marks, but beat predicting no change between like cases. G₀W₀'s edges aren't shown to be better than the hybrids'. It has no vertex terms or vibrations, its gap of Si is 1.41 eV, or 26% over the 1.12 measured at room temperature, and a start from r²SCAN made seven crystals' gaps 6 to 15% narrower.", "band_offsets": [{"at": "interface 1, the Ga face, (0001), of GaN under Al₀.₂₅Ga₀.₇₅N", "from": "GaN", "into": "Al₀.₂₅Ga₀.₇₅N", "barrier for holes, eV": {"HSE06": 0.22, "HISS": 0.24, "TASK": 0.22, "r²SCAN": 0.21}, "barrier for electrons, eV": {"HSE06": 0.29, "HISS": 0.3, "TASK": 0.34, "r²SCAN": 0.32}}, {"at": "interface 2, the N face, (000-1), of GaN against Al₀.₂₅Ga₀.₇₅N", "from": "GaN", "into": "Al₀.₂₅Ga₀.₇₅N", "barrier for holes, eV": {"HSE06": 0.21, "HISS": 0.24, "TASK": 0.22, "r²SCAN": 0.21}, "barrier for electrons, eV": {"HSE06": 0.29, "HISS": 0.3, "TASK": 0.35, "r²SCAN": 0.32}}], "layers": [{"material": "GaN", "heights_angstrom": [-0.3, 12.7], "bulk_gap_eV": {"HSE06": 3.21, "HISS": 4.06, "TASK": 3.11, "r²SCAN": 2.36}, "the edges' shifts by G₀W₀ from HSE06, in the bulk crystal, eV": {"valence": -0.8, "conduction": -0.1}, "HSE06's slope of an electron's energy along z, eV/nm, by a fit that is drawn towards zero where the sites scatter": -0.09}, {"material": "Al₀.₂₅Ga₀.₇₅N", "heights_angstrom": [12.7, 25.5], "bulk_gap_eV": {"HSE06": 3.71, "HISS": 4.6, "TASK": 3.67, "r²SCAN": 2.89}, "the edges' shifts by G₀W₀ from HSE06, in the bulk crystal, eV": {"valence": -0.83, "conduction": -0.07}, "HSE06's slope of an electron's energy along z, eV/nm, by a fit that is drawn towards zero where the sites scatter": 0.09}], "this_cell's_own_gap_at_its_k_point_eV": {"HSE06": 4.04, "HISS": 4.84, "TASK": 3.93, "r²SCAN": 3.2}, "structure_in_HSE06": {"lattice_angstrom": [[12.734, 0.0, 0.0], [0.0, 11.028, 0.0], [0.0, 0.0, 25.772]], "symbols": ["N", "N", "N", "N", "N", "N", "N", "N", "N", "N", "N", "N", "N", "N", "N", "N", "Ga", "Ga", "Ga", "Ga", "Ga", "Ga", "Ga", "Ga", "Ga", "Ga", "Ga", "Ga", "Ga", "Ga", "Ga", "Ga", "N", "N", "N", "N", "N", "N", "N", "N", "N", "N", "N", "N", "N", "N", "N", "N", "Ga", "Ga", "Ga", "Ga", "Ga", "Ga", "Ga", "Ga", "Ga", "Ga", "Ga", "Ga", "Ga", "Ga", "Ga", "Ga", "N", "N", "N", "N", "N", "N", "N", "N", "N", "N", "N", "N", "N", "N", "N", "N", "Ga", "Ga", "Ga", "Ga", "Ga", "Ga", "Ga", "Ga", "Ga", "Ga", "Ga", "Ga", "Ga", "Ga", "Ga", "Ga", "N", "N", "N", "N", "N", "N", "N", "N", "N", "N", "N", "N", "N", "N", "N", "N", "Ga", "Ga", "Ga", "Ga", "Ga", "Ga", "Ga", "Ga", "Ga", "Ga", "Ga", "Ga", "Ga", "Ga", "Ga", "Ga", "N", "N", "N", "N", "N", "N", "N", "N", "N", "N", "N", "N", "N", "N", "N", "N", "Ga", "Ga", "Ga", "Ga", "Ga", "Ga", "Ga", "Ga", "Ga", "Ga", "Ga", "Ga", "Ga", "Ga", "Ga", "Ga", "N", "N", "N", "N", "N", "N", "N", "N", "N", "N", "N", "N", "N", "N", "N", "N", "Al", "Al", "Al", "Al", "Ga", "Ga", "Ga", "Ga", "Ga", "Ga", "Ga", "Ga", "Ga", "Ga", "Ga", "Ga", "N", "N", "N", "N", "N", "N", "N", "N", "N", "N", "N", "N", "N", "N", "N", "N", "Al", "Al", "Al", "Al", "Ga", "Ga", "Ga", "Ga", "Ga", "Ga", "Ga", "Ga", "Ga", "Ga", "Ga", "Ga", "N", "N", "N", "N", "N", "N", "N", "N", "N", "N", "N", "N", "N", "N", "N", "N", "Al", "Al", "Al", "Al", "Ga", "Ga", "Ga", "Ga", "Ga", "Ga", "Ga", "Ga", "Ga", "Ga", "Ga", "Ga", "N", "N", "N", "N", "N", "N", "N", "N", "N", "N", "N", "N", "N", "N", "N", "N", "Al", "Al", "Al", "Al", "Ga", "Ga", "Ga", "Ga", "Ga", "Ga", "Ga", "Ga", "Ga", "Ga", "Ga", "Ga", "N", "N", "N", "N", "N", "N", "N", "N", "N", "N", "N", "N", "N", "N", "N", "N", "Al", "Al", "Al", "Al", "Ga", "Ga", "Ga", "Ga", "Ga", "Ga", "Ga", "Ga", "Ga", "Ga", "Ga", "Ga"], "positions_angstrom": [[3.18, 1.84, 0.67], [9.55, 1.84, 0.67], [6.37, 7.35, 0.67], [12.73, 7.35, 0.67], [1.59, 4.59, 0.71], [7.96, 4.59, 0.71], [4.77, 10.11, 0.71], [11.14, 10.11, 0.71], [0.0, 1.84, 0.71], [6.37, 1.84, 0.71], [3.18, 7.35, 0.71], [9.55, 7.35, 0.71], [-1.59, 4.59, 0.71], [4.78, 4.59, 0.71], [1.59, 10.11, 0.71], [7.96, 10.11, 0.71], [0.0, 3.68, 1.35], [6.37, 3.68, 1.35], [3.18, 9.19, 1.35], [9.55, 9.19, 1.35], [1.6, 0.92, 1.34], [7.96, 0.92, 1.34], [4.78, 6.44, 1.34], [11.15, 6.44, 1.34], [3.18, 3.67, 1.34], [9.55, 3.67, 1.34], [6.37, 9.18, 1.34], [12.73, 9.18, 1.34], [4.77, 0.92, 1.34], [11.14, 0.92, 1.34], [7.95, 6.44, 1.34], [14.32, 6.44, 1.34], [0.0, 3.68, 3.3], [6.37, 3.68, 3.3], [3.18, 9.19, 3.3], [9.55, 9.19, 3.3], [1.59, 0.92, 3.29], [7.96, 0.92, 3.29], [4.78, 6.43, 3.29], [11.14, 6.43, 3.29], [3.18, 3.67, 3.29], [9.55, 3.67, 3.29], [6.37, 9.19, 3.29], [12.73, 9.19, 3.29], [4.77, 0.92, 3.29], [11.14, 0.92, 3.29], [7.96, 6.43, 3.29], [14.32, 6.43, 3.29], [3.18, 1.84, 3.93], [9.55, 1.84, 3.93], [6.37, 7.35, 3.93], [12.73, 7.35, 3.93], [1.59, 4.6, 3.93], [7.96, 4.6, 3.93], [4.78, 10.11, 3.93], [11.14, 10.11, 3.93], [0.0, 1.84, 3.93], [6.37, 1.84, 3.93], [3.18, 7.35, 3.93], [9.55, 7.35, 3.93], [-1.59, 4.6, 3.93], [4.77, 4.6, 3.93], [1.59, 10.11, 3.93], [7.96, 10.11, 3.93], [3.18, 1.84, 5.89], [9.55, 1.84, 5.89], [6.37, 7.35, 5.89], [12.73, 7.35, 5.89], [1.59, 4.6, 5.89], [7.96, 4.6, 5.89], [4.77, 10.11, 5.89], [11.14, 10.11, 5.89], [0.0, 1.84, 5.89], [6.37, 1.84, 5.89], [3.18, 7.35, 5.89], [9.55, 7.35, 5.89], [-1.59, 4.6, 5.89], [4.77, 4.6, 5.89], [1.59, 10.11, 5.89], [7.96, 10.11, 5.89], [0.0, 3.68, 6.52], [6.37, 3.68, 6.52], [3.18, 9.19, 6.52], [9.55, 9.19, 6.52], [1.59, 0.92, 6.52], [7.96, 0.92, 6.52], [4.77, 6.43, 6.52], [11.14, 6.43, 6.52], [3.18, 3.68, 6.52], [9.55, 3.68, 6.52], [6.37, 9.19, 6.52], [12.73, 9.19, 6.52], [4.77, 0.92, 6.52], [11.14, 0.92, 6.52], [7.96, 6.43, 6.52], [14.33, 6.43, 6.52], [0.0, 3.68, 8.48], [6.37, 3.68, 8.48], [3.18, 9.19, 8.48], [9.55, 9.19, 8.48], [1.59, 0.92, 8.48], [7.96, 0.92, 8.48], [4.77, 6.43, 8.48], [11.14, 6.43, 8.48], [3.18, 3.68, 8.48], [9.55, 3.68, 8.48], [6.37, 9.19, 8.48], [12.73, 9.19, 8.48], [4.77, 0.92, 8.48], [11.14, 0.92, 8.48], [7.96, 6.43, 8.48], [14.33, 6.43, 8.48], [3.18, 1.84, 9.11], [9.55, 1.84, 9.11], [6.37, 7.35, 9.11], [12.73, 7.35, 9.11], [1.59, 4.6, 9.12], [7.96, 4.6, 9.12], [4.78, 10.11, 9.12], [11.14, 10.11, 9.12], [0.0, 1.84, 9.12], [6.37, 1.84, 9.12], [3.18, 7.35, 9.12], [9.55, 7.35, 9.12], [-1.59, 4.6, 9.12], [4.77, 4.6, 9.12], [1.59, 10.11, 9.12], [7.96, 10.11, 9.12], [3.18, 1.84, 11.07], [9.55, 1.84, 11.07], [6.37, 7.35, 11.07], [12.73, 7.35, 11.07], [1.59, 4.6, 11.07], [7.96, 4.6, 11.07], [4.78, 10.11, 11.07], [11.14, 10.11, 11.07], [0.0, 1.84, 11.07], [6.37, 1.84, 11.07], [3.18, 7.35, 11.07], [9.55, 7.35, 11.07], [-1.6, 4.6, 11.07], [4.77, 4.6, 11.07], [1.59, 10.11, 11.07], [7.96, 10.11, 11.07], [0.0, 3.68, 11.7], [6.37, 3.68, 11.7], [3.18, 9.19, 11.7], [9.55, 9.19, 11.7], [1.59, 0.92, 11.71], [7.96, 0.92, 11.71], [4.78, 6.43, 11.71], [11.14, 6.43, 11.71], [3.18, 3.67, 11.71], [9.55, 3.67, 11.71], [6.37, 9.19, 11.71], [12.73, 9.19, 11.71], [4.77, 0.92, 11.71], [11.14, 0.92, 11.71], [7.96, 6.43, 11.71], [14.32, 6.43, 11.71], [0.0, 3.68, 13.65], [6.37, 3.68, 13.65], [3.18, 9.19, 13.65], [9.55, 9.19, 13.65], [1.62, 0.94, 13.67], [7.99, 0.94, 13.67], [4.8, 6.45, 13.67], [11.17, 6.45, 13.67], [3.18, 3.64, 13.67], [9.55, 3.64, 13.67], [6.37, 9.16, 13.67], [12.73, 9.16, 13.67], [4.74, 0.94, 13.67], [11.11, 0.94, 13.67], [7.93, 6.45, 13.67], [14.29, 6.45, 13.67], [3.18, 1.84, 14.27], [9.55, 1.84, 14.27], [6.37, 7.35, 14.27], [12.73, 7.35, 14.27], [1.59, 4.59, 14.29], [7.96, 4.59, 14.29], [4.77, 10.11, 14.29], [11.14, 10.11, 14.29], [0.0, 1.84, 14.29], [6.37, 1.84, 14.29], [3.18, 7.35, 14.29], [9.55, 7.35, 14.29], [-1.59, 4.59, 14.29], [4.78, 4.59, 14.29], [1.59, 10.11, 14.29], [7.96, 10.11, 14.29], [3.18, 1.84, 16.17], [9.55, 1.84, 16.17], [6.37, 7.35, 16.17], [12.73, 7.35, 16.17], [1.56, 4.58, 16.25], [7.93, 4.58, 16.25], [4.74, 10.09, 16.25], [11.11, 10.09, 16.25], [0.0, 1.87, 16.25], [6.37, 1.87, 16.25], [3.18, 7.39, 16.25], [9.55, 7.39, 16.25], [-1.56, 4.58, 16.25], [4.8, 4.58, 16.25], [1.62, 10.09, 16.25], [7.99, 10.09, 16.25], [0.0, 3.68, 16.84], [6.37, 3.68, 16.84], [3.18, 9.19, 16.84], [9.55, 9.19, 16.84], [1.6, 0.92, 16.85], [7.96, 0.92, 16.85], [4.78, 6.44, 16.85], [11.15, 6.44, 16.85], [3.18, 3.67, 16.85], [9.55, 3.67, 16.85], [6.37, 9.18, 16.85], [12.73, 9.18, 16.85], [4.77, 0.92, 16.85], [11.13, 0.92, 16.85], [7.95, 6.44, 16.85], [14.32, 6.44, 16.85], [0.0, 3.68, 18.74], [6.37, 3.68, 18.74], [3.18, 9.19, 18.74], [9.55, 9.19, 18.74], [1.62, 0.94, 18.81], [7.99, 0.94, 18.81], [4.81, 6.45, 18.81], [11.17, 6.45, 18.81], [3.18, 3.64, 18.81], [9.55, 3.64, 18.81], [6.37, 9.15, 18.81], [12.73, 9.15, 18.81], [4.74, 0.94, 18.81], [11.11, 0.94, 18.81], [7.93, 6.45, 18.81], [14.29, 6.45, 18.81], [3.18, 1.84, 19.41], [9.55, 1.84, 19.41], [6.37, 7.35, 19.41], [12.73, 7.35, 19.41], [1.58, 4.59, 19.41], [7.95, 4.59, 19.41], [4.77, 10.11, 19.41], [11.13, 10.11, 19.41], [0.0, 1.85, 19.41], [6.37, 1.85, 19.41], [3.18, 7.36, 19.41], [9.55, 7.36, 19.41], [-1.59, 4.59, 19.41], [4.78, 4.59, 19.41], [1.6, 10.11, 19.41], [7.96, 10.11, 19.41], [3.18, 1.84, 21.3], [9.55, 1.84, 21.3], [6.37, 7.35, 21.3], [12.73, 7.35, 21.3], [1.56, 4.58, 21.37], [7.93, 4.58, 21.37], [4.74, 10.09, 21.37], [11.11, 10.09, 21.37], [0.0, 1.88, 21.37], [6.37, 1.88, 21.37], [3.18, 7.39, 21.37], [9.55, 7.39, 21.37], [-1.56, 4.58, 21.37], [4.81, 4.58, 21.37], [1.62, 10.09, 21.37], [7.99, 10.09, 21.37], [0.0, 3.68, 21.97], [6.37, 3.68, 21.97], [3.18, 9.19, 21.97], [9.55, 9.19, 21.97], [1.6, 0.92, 21.97], [7.97, 0.92, 21.97], [4.78, 6.44, 21.97], [11.15, 6.44, 21.97], [3.18, 3.67, 21.97], [9.55, 3.67, 21.97], [6.37, 9.18, 21.97], [12.73, 9.18, 21.97], [4.77, 0.92, 21.97], [11.13, 0.92, 21.97], [7.95, 6.44, 21.97], [14.32, 6.44, 21.97], [0.0, 3.68, 23.87], [6.37, 3.68, 23.87], [3.18, 9.19, 23.87], [9.55, 9.19, 23.87], [1.62, 0.94, 23.93], [7.99, 0.94, 23.93], [4.81, 6.45, 23.93], [11.18, 6.45, 23.93], [3.18, 3.64, 23.93], [9.55, 3.64, 23.93], [6.37, 9.15, 23.93], [12.73, 9.15, 23.93], [4.74, 0.94, 23.93], [11.11, 0.94, 23.93], [7.92, 6.45, 23.93], [14.29, 6.45, 23.93], [3.18, 1.84, 24.54], [9.55, 1.84, 24.54], [6.37, 7.35, 24.54], [12.73, 7.35, 24.54], [1.59, 4.59, 24.53], [7.95, 4.59, 24.53], [4.77, 10.11, 24.53], [11.14, 10.11, 24.53], [0.0, 1.84, 24.53], [6.37, 1.84, 24.53], [3.18, 7.36, 24.53], [9.55, 7.36, 24.53], [-1.59, 4.59, 24.53], [4.78, 4.59, 24.53], [1.59, 10.11, 24.53], [7.96, 10.11, 24.53]]}, "run_times": ["r²SCAN relaxation (320 atoms): 90 s on 16 vCPUs (AMD EPYC).", "r²SCAN single point with a search for lower states in the DFT code (320 atoms): 120 s on 32 vCPUs (AMD EPYC).", "HSE06 relaxation (320 atoms): 226 s on 32 vCPUs (AMD EPYC).", "HSE06 single point with a search for lower states in the DFT code (320 atoms): 52 s on one H200.", "HISS single point with a search for lower states in the DFT code (320 atoms): 78 s on one H200.", "TASK single point with a search for lower states in the DFT code (320 atoms): 158 s on 32 vCPUs (AMD EPYC)."]}